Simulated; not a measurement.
{"formula": "La2GeNbN5", "space_group": "Cmc2_1", "property": "phonon spectrum", "method": {"name": "harmonic phonons by finite displacements in r²SCAN", "program": "Our DFT code for the forces and phonopy 4.13 for the interpolation, with our own scripts for the force constants and sums", "known_error": "In our tests of r²SCAN, 11 of 136 crystals with a measured structure had an imaginary mode, and in 7 crystals whose lowest mode was at 20i to 73i cm⁻¹, VASP's lay within 9 cm⁻¹ of it."}, "notes": ["The force constants are from frozen waves at 6 distinct wavevectors, on a superlattice that is at least 6 Å across.", "The LO–TO splitting is from Born charges and ε∞ found by perturbation theory in our DFT code with r²SCAN.", "The optical frequencies at Γ are without the shift of the longitudinal modes.", "The zone's boundary is listed only where a wave doubles the cell.", "The dispersion's lines are in the reciprocal axes of the conventional cell, and run from Γ up to the wave that doubles the primitive cell. A point with * is interpolated, which is least sure for the lowest branches, and can make a real mode imaginary. At ζ = 0 the longitudinal modes have their shift for that direction. On a superlattice under 10 Å across, a low mode with * can be off by half or more, as one was in our test of HfVGe.", "A negative frequency is an imaginary one.", "Wavevectors q are in the reciprocal axes of the conventional cell. After ≡ comes the shortest equivalent one."], "caution": "Some of these results are doubtful; see the notes after them.", "values": {"has_imaginary_modes": true, "most_imaginary_frequency_cm-1": -73, "most_imaginary_at": "q = (1, 0, 0) ≡ (0, 1, 0)", "highest_frequency_cm-1": 829, "optical_frequencies_at_gamma_cm-1": [-71, -70, 84, 92, 96, 96, 99, 100, 119, 131, 133, 140, 148, 157, 161, 178, 178, 208, 212, 232, 233, 242, 246, 294, 306, 317, 330, 331, 331, 337, 352, 360, 389, 397, 401, 410, 430, 475, 511, 512, 525, 557, 591, 600, 628, 630, 650, 693, 715, 782, 788], "highest_longitudinal_frequency_at_gamma_cm-1": 828, "frequencies_at_zone_boundary_cm-1": {"q = (1, 0, 0) ≡ (0, 1, 0)": [-73, -68, 50, 57, 76, 77, 80, 87, 93, 94, 110, 122, 133, 134, 134, 136, 159, 161, 185, 186, 198, 210, 225, 233, 242, 247, 299, 308, 331, 332, 343, 350, 350, 360, 361, 372, 390, 396, 431, 468, 493, 502, 529, 568, 572, 585, 607, 628, 630, 654, 695, 722, 800, 829], "q = (1, 0, 1/2) ≡ (0, 1, 1/2)": [-70, -70, 57, 57, 83, 83, 86, 86, 87, 87, 110, 110, 134, 134, 146, 146, 158, 158, 173, 173, 205, 205, 237, 237, 240, 240, 299, 299, 332, 332, 354, 354, 355, 355, 365, 365, 393, 393, 446, 446, 496, 496, 543, 543, 583, 583, 629, 629, 635, 635, 708, 708, 812, 812], "q = (0, 0, 1/2)": [-69, -69, 53, 53, 55, 55, 90, 90, 97, 97, 107, 107, 135, 135, 137, 137, 151, 151, 191, 191, 223, 223, 239, 239, 242, 242, 298, 298, 326, 326, 334, 334, 356, 356, 382, 382, 393, 393, 456, 456, 501, 501, 518, 518, 593, 593, 629, 629, 638, 638, 711, 711, 785, 785], "q = (1/2, 1/2, 0)": [49, 50, 75, 85, 97, 100, 125, 128, 132, 134, 159, 166, 178, 182, 194, 206, 213, 217, 236, 236, 272, 275, 282, 286, 290, 296, 325, 331, 333, 334, 380, 392, 402, 404, 421, 427, 444, 455, 470, 484, 495, 499, 510, 534, 536, 542, 564, 570, 646, 672, 686, 697, 756, 757], "q = (1/2, 1/2, 1/2)": [56, 56, 76, 76, 97, 97, 126, 126, 134, 134, 163, 163, 181, 181, 197, 197, 215, 215, 237, 237, 276, 276, 283, 283, 293, 293, 325, 325, 336, 336, 387, 387, 405, 405, 418, 418, 450, 450, 477, 477, 491, 491, 531, 531, 538, 538, 565, 565, 657, 657, 694, 694, 756, 756]}, "dispersion_cm-1": {"(ζ, 0, 0)": {"ζ = 0": [-70, 0, 0, 0, 84, 90, 92, 96, 96, 99, 100, 119, 131, 133, 148, 157, 161, 170, 178, 178, 208, 212, 233, 242, 246, 294, 303, 306, 317, 330, 331, 337, 352, 359, 389, 397, 401, 410, 430, 475, 511, 512, 525, 527, 557, 591, 600, 630, 650, 682, 693, 715, 782, 788], "ζ = 1/2*": [49, 50, 75, 85, 97, 100, 125, 128, 132, 134, 158, 167, 178, 183, 193, 205, 215, 215, 236, 236, 272, 277, 281, 282, 293, 297, 323, 330, 334, 336, 380, 388, 403, 406, 421, 427, 443, 452, 477, 478, 497, 498, 509, 533, 540, 540, 561, 573, 646, 672, 686, 697, 756, 756], "ζ = 1": [-73, -68, 50, 57, 76, 77, 80, 87, 93, 94, 110, 122, 133, 134, 134, 136, 159, 161, 185, 186, 198, 210, 225, 233, 242, 247, 299, 308, 331, 332, 343, 350, 350, 360, 361, 372, 390, 396, 431, 468, 493, 502, 529, 568, 572, 585, 607, 628, 630, 654, 695, 722, 800, 829]}, "(0, ζ, 0)": {"ζ = 0": [-71, -70, 0, 0, 0, 84, 92, 96, 96, 99, 100, 119, 133, 140, 140, 154, 157, 169, 178, 185, 208, 218, 232, 233, 242, 246, 294, 317, 325, 330, 331, 337, 341, 352, 360, 389, 397, 401, 416, 472, 507, 512, 525, 557, 558, 600, 605, 628, 630, 658, 693, 727, 782, 828], "ζ = 1/2*": [-72, -68, 35, 44, 56, 83, 83, 85, 94, 95, 105, 114, 132, 138, 143, 150, 160, 164, 175, 188, 208, 212, 229, 233, 241, 246, 296, 311, 331, 335, 338, 343, 346, 351, 360, 384, 389, 396, 425, 473, 494, 510, 528, 562, 565, 592, 607, 628, 630, 655, 694, 724, 791, 829], "ζ = 11/12*": [-73, -68, 50, 58, 73, 77, 82, 87, 93, 94, 108, 123, 132, 133, 135, 138, 159, 161, 184, 186, 199, 210, 225, 233, 242, 247, 299, 308, 331, 332, 343, 350, 350, 360, 361, 372, 390, 396, 431, 468, 493, 503, 529, 568, 571, 586, 607, 628, 630, 654, 695, 722, 800, 829], "ζ = 1": [-73, -68, 50, 57, 76, 77, 80, 87, 93, 94, 110, 122, 133, 134, 134, 136, 159, 161, 185, 186, 198, 210, 225, 233, 242, 247, 299, 308, 331, 332, 343, 350, 350, 360, 361, 372, 390, 396, 431, 468, 493, 502, 529, 568, 572, 585, 607, 628, 630, 654, 695, 722, 800, 829]}, "(0, 0, ζ)": {"ζ = 0": [-71, -70, 0, 0, 0, 84, 93, 96, 96, 100, 100, 119, 131, 133, 140, 148, 159, 161, 178, 189, 212, 232, 232, 240, 242, 246, 294, 306, 321, 331, 331, 337, 352, 360, 372, 389, 397, 410, 430, 459, 475, 511, 514, 545, 591, 599, 616, 628, 630, 650, 706, 715, 783, 788], "ζ = 1/4*": [-70, -69, 27, 28, 46, 76, 78, 96, 97, 101, 106, 124, 124, 134, 139, 141, 154, 156, 185, 190, 216, 229, 234, 241, 242, 244, 295, 304, 323, 330, 332, 336, 353, 358, 374, 390, 396, 397, 445, 459, 482, 512, 513, 534, 592, 596, 625, 628, 630, 647, 708, 714, 784, 787], "ζ = 1/2": [-69, -69, 53, 53, 55, 55, 90, 90, 97, 97, 107, 107, 135, 135, 137, 137, 151, 151, 191, 191, 223, 223, 239, 239, 242, 242, 298, 298, 326, 326, 334, 334, 356, 356, 382, 382, 393, 393, 456, 456, 501, 501, 518, 518, 593, 593, 629, 629, 638, 638, 711, 711, 785, 785]}}, "density_of_states": {"bin_width_cm-1": 50, "percent_of_modes": [1, 10, 11, 11, 8, 7, 7, 8, 6, 7, 5, 5, 3, 5, 1, 3, 0], "percent_imaginary": 0.5}, "mean_frequency_cm-1": null, "zero_point_energy_meV_per_atom": null, "vibrational_entropy_J_per_K_mol_atoms": null, "isochoric_heat_capacity_J_per_K_mol_atoms": null}, "structure": {"cell": {"a": 3.26, "b": 14.767, "c": 10.364}, "sites": [["La", "4a", 0, 0.1123, 0], ["La", "4a", 0, 0.1254, 0.3846], ["Ge", "4a", 0, 0.4471, 0.2379], ["Nb", "4a", 0, 0.2185, 0.6714], ["N", "4a", 0, 0.0448, 0.6447], ["N", "4a", 0, 0.2873, 0.0415], ["N", "4a", 0, 0.3209, 0.303], ["N", "4a", 0, 0.3438, 0.6887], ["N", "4a", 0, 0.4992, 0.8976]], "relaxed_in": "r²SCAN", "starting_structure": "a calculated one from the Alexandria database"}, "ground_state": {"method": "r²SCAN", "program": "our DFT code", "energy_above_hull_meV_per_atom": 67, "magnetic_order": "none"}, "notes_on_the_results": {"notes": ["There are imaginary modes at 4 of the 6 wavevectors that were calculated. The lowest calculated mode is 73i cm⁻¹ at the zone-boundary point q = (1, 0, 0) ≡ (0, 1, 0). It has 84% of its kinetic energy on Nb, and moves the atoms mostly along a. Nb moves furthest. So the crystal would distort at 0 K, unless zero-point motion prevents it. Heat can make such a structure stable, which harmonic phonons can't show.", "The sums over the modes don't count as values, since they need every mode to be real. With every imaginary mode, which is 0.5% of all, taken as a real one of the same size, the sums over the zone give a mean frequency of 337 cm⁻¹, a zero-point energy of 62.8 meV per atom, and at 298 K an entropy of 21.4 and a heat capacity of 19.5 J/(K·mol of atoms). The lowest gap in the spectrum runs from 727 to 755 cm⁻¹.", "The remaining notes are on the crystal's structure and ground state.", "At its size, the gap in r²SCAN is typically 20 to 40% too narrow, by our tests, and can be under half the real one."]}, "run_times": {"this_property": ["Our DFT code, r²SCAN single point, 145 runs: from 19 s (18 atoms, 256 k-points) to 2.2 min (36 atoms, 128 k-points) on 16 vCPUs, summing to 3.0 h.", "Our DFT code, r²SCAN DFPT permittivity and Born charges with their ground state (18 atoms, 120 k-points, further k-points of its own for the field's response): 86 s on 16 vCPUs (Intel Xeon).", "phonopy, phonon spectrum and thermal properties from given force constants (18 atoms): 5 s on 4 vCPUs (AMD EPYC).", "phonopy, phonon density of states from given force constants (18 atoms): 3 s on 4 vCPUs (AMD EPYC).", "phonopy, phonon dispersion from given force constants (18 atoms): 2 s on 4 vCPUs (AMD EPYC).", "Together these used 48 vCPU-hours."]}}